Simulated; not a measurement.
{"material": "amorphous HoYO₃ on 4H-SiC", "family": "amorphous insulators on GaN and silicon carbide", "design": {"channel": "4H-SiC", "host": "Ho", "guest": "Y", "share": 0.5, "nitrogen": 0}, "what": "one periodic stack of partly crystallised HoYO₃ and 4H-SiC(0001), with two interfaces", "formula": "Ho18Y18C120H24O66Si120", "method": "Quenched from the melt with the learned potential PET-MAD, and partly relaxed in r²SCAN (our DFT code) with the channel's inner planes held. The barriers use this stack's line-up, HSE06 edges for the channel, and dielectric-dependent PBE0 edges for the vibrating glass. The channel is two mirrored halves, whose backs are capped with hydrogen and face each other across a gap.", "check_against_measurements": {"summary": "Barriers for holes were compared with 18 photoemission values from three groups, mostly of simple oxides on GaN. A change of insulator within one group's values was 0.63 eV off, against 1.03 eV for predicting no change, but among the metal oxides alone it was hardly better than predicting no change. Barriers for electrons failed the same check (1.6 eV off, no better than no change), and oxynitrides, the interface's own dipole and the other properties are unchecked.", "properties": {"barrier for holes": {"bar": "missed, with an error in a change of 0.63 eV, where 0.5 was allowed and predicting no change gives 1.03", "least_change_taken_as_resolved": "0.65 eV"}}, "failed": {"barrier for electrons": "an error in a change of 1.63 eV, against a bar of 0.50 and 1.60 for predicting no change"}}, "known_limit": "Against 12 measured cases on GaN and SiC, ten of this method's conduction edges were within about 0.8 eV, as often high as low. MgO's was about 3 eV too low, and that of an oxide of Al and Ti 1.5 eV too high. So a change in the barrier for electrons between insulators was no better than predicting none. Where our DFT code holds a lanthanide's 4f shell in the core, it uses pslibrary's PAW files with an added f projector. That projector was set by agreement with VASP, so a repeat in VASP isn't wholly independent.", "caveats": ["The learned potential treated Ho as Y. DFT has Ho with its 4f shell in the core, so the edges leave out any 4f levels.", "By our own rule, a cell is partly crystallised if its cations' strongest Bragg peak is over half a perfect crystal's. Glassy ones have 0.15 to 0.4 of it, and some lie between.", "The hybrid's gaps of these glasses can miss those of real films by about 2 eV either way. Silica's is 9.9 eV against a measured 8.9 (Afanas'ev and Stesmans, 2000), and MgO's barriers on GaN are 2.3 eV for holes and 0.1 for electrons, against a measured 1.2 and 2.8 (Supardan and colleagues, 2019)."], "caution": "Some of these results are doubtful; see the notes after them.", "quench_ps": 13.8, "partly_crystallised": true, "strongest_bragg_peak_of_the_cations": 0.509, "barriers_ev": {"electrons": 0.345, "holes": 2.18}, "r2scan_gap_at_one_k_point_ev": 1.522, "largest_force_left_ev_angstrom": 0.029, "structure_from_learned_potential": {"lattice_angstrom": [[9.228, 5.328, 0.0], [-9.228, 5.328, 0.0], [0.0, 0.0, 45.123]], "sites_fractional": [["Si", 0.0033, 0.5033, 0.6088], ["Si", 0.1667, 0.8334, 0.6066], ["Si", 0.0027, 0.0051, 0.6068], ["Si", 0.1694, 0.342, 0.6064], ["Si", 0.3402, 0.6741, 0.6083], ["Si", 0.3333, 0.1745, 0.6078], ["Si", 0.5019, 0.5057, 0.6083], ["Si", 0.6731, 0.8374, 0.6062], ["Si", 0.498, 0.0033, 0.6068], ["Si", 0.6684, 0.3363, 0.6082], ["Si", 0.8376, 0.6714, 0.609], ["Si", 0.8304, 0.165, 0.608], ["C", 0.1694, 0.6678, 0.5937], ["C", 0.3321, 0.0047, 0.5938], ["C", 0.1683, 0.1726, 0.5934], ["C", 0.3369, 0.5063, 0.5932], ["C", 0.5047, 0.8392, 0.5935], ["C", 0.5018, 0.3372, 0.5942], ["C", 0.6703, 0.669, 0.5938], ["C", 0.8369, 0.0044, 0.5927], ["C", 0.6664, 0.169, 0.5937], ["C", 0.8363, 0.5036, 0.5948], ["C", 0.0013, 0.8367, 0.5935], ["C", 0.9978, 0.3345, 0.5942], ["Si", 0.1669, 0.6662, 0.5518], ["Si", 0.333, 0.0011, 0.5516], ["Si", 0.1671, 0.1676, 0.5515], ["Si", 0.3342, 0.5013, 0.5516], ["Si", 0.5006, 0.8341, 0.5516], ["Si", 0.5002, 0.3339, 0.552], ["Si", 0.6673, 0.6667, 0.5518], ["Si", 0.834, 0.001, 0.5513], ["Si", 0.6666, 0.1671, 0.5517], ["Si", 0.8339, 0.5008, 0.5522], ["Si", 0.9997, 0.8335, 0.5516], ["Si", 0.9992, 0.3335, 0.5519], ["C", 0.1667, 0.5, 0.5377], ["C", 0.3333, 0.8333, 0.5377], ["C", 0.1667, 1.0, 0.5377], ["C", 0.3333, 0.3333, 0.5377], ["C", 0.5, 0.6667, 0.5377], ["C", 0.5, 0.1667, 0.5377], ["C", 0.6667, 0.5, 0.5377], ["C", 0.8333, 0.8333, 0.5377], ["C", 0.6667, 1.0, 0.5377], ["C", 0.8333, 0.3333, 0.5377], ["C", 0.0, 0.6667, 0.5377], ["C", 0.0, 0.1667, 0.5377], ["Si", 0.1667, 0.5, 0.4957], ["Si", 0.3333, 0.8333, 0.4957], ["Si", 0.1667, 1.0, 0.4957], ["Si", 0.3333, 0.3333, 0.4957], ["Si", 0.5, 0.6667, 0.4957], ["Si", 0.5, 0.1667, 0.4957], ["Si", 0.6667, 0.5, 0.4957], ["Si", 0.8333, 0.8333, 0.4957], ["Si", 0.6667, 1.0, 0.4957], ["Si", 0.8333, 0.3333, 0.4957], ["Si", 0.0, 0.6667, 0.4957], ["Si", 0.0, 0.1667, 0.4957], ["C", 0.1667, 0.6667, 0.4817], ["C", 0.3333, 0.0, 0.4817], ["C", 0.1667, 0.1667, 0.4817], ["C", 0.3333, 0.5, 0.4817], ["C", 0.5, 0.8333, 0.4817], ["C", 0.5, 0.3333, 0.4817], ["C", 0.6667, 0.6667, 0.4817], ["C", 0.8333, 0.0, 0.4817], ["C", 0.6667, 0.1667, 0.4817], ["C", 0.8333, 0.5, 0.4817], ["C", 0.0, 0.8333, 0.4817], ["C", 0.0, 0.3333, 0.4817], ["Si", 0.1667, 0.6667, 0.4399], ["Si", 0.3333, 0.0, 0.4399], ["Si", 0.1667, 0.1667, 0.4399], ["Si", 0.3333, 0.5, 0.4399], ["Si", 0.5, 0.8333, 0.4399], ["Si", 0.5, 0.3333, 0.4399], ["Si", 0.6667, 0.6667, 0.4399], ["Si", 0.8333, 0.0, 0.4399], ["Si", 0.6667, 0.1667, 0.4399], ["Si", 0.8333, 0.5, 0.4399], ["Si", 0.0, 0.8333, 0.4399], ["Si", 0.0, 0.3333, 0.4399], ["C", 1.0, 0.5, 0.4261], ["C", 0.1667, 0.8333, 0.4261], ["C", 0.0, 0.0, 0.4261], ["C", 0.1667, 0.3333, 0.4261], ["C", 0.3333, 0.6667, 0.4261], ["C", 0.3333, 0.1667, 0.4261], ["C", 0.5, 0.5, 0.4261], ["C", 0.6667, 0.8333, 0.4261], ["C", 0.5, 1.0, 0.4261], ["C", 0.6667, 0.3333, 0.4261], ["C", 0.8333, 0.6667, 0.4261], ["C", 0.8333, 0.1667, 0.4261], ["Si", 1.0, 0.5, 0.3841], ["Si", 0.1667, 0.8333, 0.3841], ["Si", 0.0, 0.0, 0.3841], ["Si", 0.1667, 0.3333, 0.3841], ["Si", 0.3333, 0.6667, 0.3841], ["Si", 0.3333, 0.1667, 0.3841], ["Si", 0.5, 0.5, 0.3841], ["Si", 0.6667, 0.8333, 0.3841], ["Si", 0.5, 1.0, 0.3841], ["Si", 0.6667, 0.3333, 0.3841], ["Si", 0.8333, 0.6667, 0.3841], ["Si", 0.8333, 0.1667, 0.3841], ["C", 0.1667, 0.6667, 0.3701], ["C", 0.3333, 0.0, 0.3701], ["C", 0.1667, 0.1667, 0.3701], ["C", 0.3333, 0.5, 0.3701], ["C", 0.5, 0.8333, 0.3701], ["C", 0.5, 0.3333, 0.3701], ["C", 0.6667, 0.6667, 0.3701], ["C", 0.8333, 0.0, 0.3701], ["C", 0.6667, 0.1667, 0.3701], ["C", 0.8333, 0.5, 0.3701], ["C", 0.0, 0.8333, 0.3701], ["C", 0.0, 0.3333, 0.3701], ["H", 0.1667, 0.6667, 0.3464], ["H", 0.3333, 0.0, 0.3464], ["H", 0.1667, 0.1667, 0.3464], ["H", 0.3333, 0.5, 0.3464], ["H", 0.5, 0.8333, 0.3464], ["H", 0.5, 0.3333, 0.3464], ["H", 0.6667, 0.6667, 0.3464], ["H", 0.8333, 0.0, 0.3464], ["H", 0.6667, 0.1667, 0.3464], ["H", 0.8333, 0.5, 0.3464], ["H", 0.0, 0.8333, 0.3464], ["H", 0.0, 0.3333, 0.3464], ["Si", 0.003, 0.4995, 0.005], ["Si", 0.1594, 0.8244, 0.9991], ["Si", 0.9995, 0.0008, 0.9989], ["Si", 0.1698, 0.3358, 0.9983], ["Si", 0.3356, 0.6663, 0.9995], ["Si", 0.334, 0.1655, 0.9975], ["Si", 0.5038, 0.4998, 0.9986], ["Si", 0.6678, 0.838, 0.001], ["Si", 0.4978, 0.9962, 0.9994], ["Si", 0.6716, 0.3342, 0.9982], ["Si", 0.8365, 0.6712, 0.0013], ["Si", 0.8328, 0.165, 0.998], ["C", 0.1693, 0.6659, 0.0151], ["C", 0.3294, 0.9966, 0.0124], ["C", 0.1693, 0.1685, 0.0128], ["C", 0.3364, 0.4996, 0.0133], ["C", 0.4991, 0.8327, 0.0147], ["C", 0.5025, 0.3318, 0.0125], ["C", 0.6672, 0.6677, 0.014], ["C", 0.8352, 0.0026, 0.0144], ["C", 0.6666, 0.1663, 0.013], ["C", 0.8344, 0.5009, 0.0143], ["C", 0.0013, 0.8354, 0.0145], ["C", 0.0007, 0.3305, 0.0136], ["Si", 0.1675, 0.667, 0.0564], ["Si", 0.3323, 0.9996, 0.0548], ["Si", 0.1675, 0.1672, 0.0549], ["Si", 0.3342, 0.4997, 0.0552], ["Si", 0.4997, 0.8333, 0.0559], ["Si", 0.5001, 0.3326, 0.0549], ["Si", 0.6664, 0.6669, 0.0556], ["Si", 0.8338, 0.0008, 0.0556], ["Si", 0.6664, 0.1664, 0.055], ["Si", 0.8332, 0.4999, 0.0563], ["Si", 0.0005, 0.8344, 0.0558], ["Si", 0.0002, 0.3322, 0.0558], ["C", 0.1667, 0.5, 0.0696], ["C", 0.3333, 0.8333, 0.0696], ["C", 0.1667, 1.0, 0.0696], ["C", 0.3333, 0.3333, 0.0696], ["C", 0.5, 0.6667, 0.0696], ["C", 0.5, 0.1667, 0.0696], ["C", 0.6667, 0.5, 0.0696], ["C", 0.8333, 0.8333, 0.0696], ["C", 0.6667, 1.0, 0.0696], ["C", 0.8333, 0.3333, 0.0696], ["C", 0.0, 0.6667, 0.0696], ["C", 0.0, 0.1667, 0.0696], ["Si", 0.1667, 0.5, 0.1116], ["Si", 0.3333, 0.8333, 0.1116], ["Si", 0.1667, 1.0, 0.1116], ["Si", 0.3333, 0.3333, 0.1116], ["Si", 0.5, 0.6667, 0.1116], ["Si", 0.5, 0.1667, 0.1116], ["Si", 0.6667, 0.5, 0.1116], ["Si", 0.8333, 0.8333, 0.1116], ["Si", 0.6667, 1.0, 0.1116], ["Si", 0.8333, 0.3333, 0.1116], ["Si", 0.0, 0.6667, 0.1116], ["Si", 0.0, 0.1667, 0.1116], ["C", 0.1667, 0.6667, 0.1256], ["C", 0.3333, 0.0, 0.1256], ["C", 0.1667, 0.1667, 0.1256], ["C", 0.3333, 0.5, 0.1256], ["C", 0.5, 0.8333, 0.1256], ["C", 0.5, 0.3333, 0.1256], ["C", 0.6667, 0.6667, 0.1256], ["C", 0.8333, 0.0, 0.1256], ["C", 0.6667, 0.1667, 0.1256], ["C", 0.8333, 0.5, 0.1256], ["C", 0.0, 0.8333, 0.1256], ["C", 0.0, 0.3333, 0.1256], ["Si", 0.1667, 0.6667, 0.1674], ["Si", 0.3333, 0.0, 0.1674], ["Si", 0.1667, 0.1667, 0.1674], ["Si", 0.3333, 0.5, 0.1674], ["Si", 0.5, 0.8333, 0.1674], ["Si", 0.5, 0.3333, 0.1674], ["Si", 0.6667, 0.6667, 0.1674], ["Si", 0.8333, 0.0, 0.1674], ["Si", 0.6667, 0.1667, 0.1674], ["Si", 0.8333, 0.5, 0.1674], ["Si", 0.0, 0.8333, 0.1674], ["Si", 0.0, 0.3333, 0.1674], ["C", 1.0, 0.5, 0.1812], ["C", 0.1667, 0.8333, 0.1812], ["C", 0.0, 0.0, 0.1812], ["C", 0.1667, 0.3333, 0.1812], ["C", 0.3333, 0.6667, 0.1812], ["C", 0.3333, 0.1667, 0.1812], ["C", 0.5, 0.5, 0.1812], ["C", 0.6667, 0.8333, 0.1812], ["C", 0.5, 1.0, 0.1812], ["C", 0.6667, 0.3333, 0.1812], ["C", 0.8333, 0.6667, 0.1812], ["C", 0.8333, 0.1667, 0.1812], ["Si", 1.0, 0.5, 0.2232], ["Si", 0.1667, 0.8333, 0.2232], ["Si", 0.0, 0.0, 0.2232], ["Si", 0.1667, 0.3333, 0.2232], ["Si", 0.3333, 0.6667, 0.2232], ["Si", 0.3333, 0.1667, 0.2232], ["Si", 0.5, 0.5, 0.2232], ["Si", 0.6667, 0.8333, 0.2232], ["Si", 0.5, 1.0, 0.2232], ["Si", 0.6667, 0.3333, 0.2232], ["Si", 0.8333, 0.6667, 0.2232], ["Si", 0.8333, 0.1667, 0.2232], ["C", 0.1667, 0.6667, 0.2372], ["C", 0.3333, 0.0, 0.2372], ["C", 0.1667, 0.1667, 0.2372], ["C", 0.3333, 0.5, 0.2372], ["C", 0.5, 0.8333, 0.2372], ["C", 0.5, 0.3333, 0.2372], ["C", 0.6667, 0.6667, 0.2372], ["C", 0.8333, 0.0, 0.2372], ["C", 0.6667, 0.1667, 0.2372], ["C", 0.8333, 0.5, 0.2372], ["C", 0.0, 0.8333, 0.2372], ["C", 0.0, 0.3333, 0.2372], ["H", 0.1667, 0.6667, 0.2609], ["H", 0.3333, 0.0, 0.2609], ["H", 0.1667, 0.1667, 0.2609], ["H", 0.3333, 0.5, 0.2609], ["H", 0.5, 0.8333, 0.2609], ["H", 0.5, 0.3333, 0.2609], ["H", 0.6667, 0.6667, 0.2609], ["H", 0.8333, 0.0, 0.2609], ["H", 0.6667, 0.1667, 0.2609], ["H", 0.8333, 0.5, 0.2609], ["H", 0.0, 0.8333, 0.2609], ["H", 0.0, 0.3333, 0.2609], ["O", 0.0043, 0.0125, 0.6433], ["O", 0.3688, 0.372, 0.8045], ["O", 0.3543, 0.686, 0.6442], ["Ho", 0.7542, 0.5295, 0.8626], ["Y", 0.3035, 0.9167, 0.9308], ["O", 0.3171, 0.5565, 0.7635], ["O", 0.6713, 0.3355, 0.6447], ["O", 0.2864, 0.7358, 0.9037], ["O", 0.4745, 0.8939, 0.8497], ["O", 0.7414, 0.0958, 0.8821], ["O", 0.1641, 0.9836, 0.9094], ["O", 0.0199, 0.4466, 0.9113], ["O", 0.0899, 0.189, 0.8848], ["Ho", 0.6535, 0.8478, 0.8621], ["O", 0.6274, 0.8108, 0.8012], ["O", 0.1674, 0.343, 0.9623], ["O", 0.0333, 0.33, 0.6974], ["O", 0.5937, 0.5696, 0.7529], ["Y", 0.9079, 0.1619, 0.7349], ["Ho", 0.546, 0.39, 0.6765], ["O", 0.1049, 0.2324, 0.7638], ["Y", 0.1306, 0.1939, 0.675], ["Y", 0.3425, 0.371, 0.7482], ["O", 0.8112, 0.151, 0.6447], ["O", 0.7034, 0.3355, 0.758], ["Ho", 0.1471, 0.159, 0.932], ["O", 0.7562, 0.5476, 0.9116], ["O", 0.0202, 0.5043, 0.7858], ["Ho", 0.9561, 0.2851, 0.8714], ["Y", 0.616, 0.7941, 0.7472], ["Y", 0.08, 0.9794, 0.8662], ["Ho", 0.024, 0.7317, 0.8047], ["Ho", 0.5237, 0.3212, 0.9269], ["Ho", 0.2547, 0.5268, 0.678], ["O", 0.8523, 0.9212, 0.7555], ["O", 0.7157, 0.129, 0.7066], ["O", 0.0422, 0.7381, 0.8535], ["O", 0.2893, 0.1377, 0.8498], ["O", 0.9551, 0.2379, 0.8209], ["O", 0.6449, 0.8205, 0.9078], ["O", 0.2152, 0.4908, 0.8494], ["Y", 0.8878, 0.0169, 0.8013], ["O", 0.6687, 0.848, 0.9654], ["O", 0.4921, 0.9854, 0.9637], ["Ho", 0.7933, 0.5534, 0.7476], ["O", 0.4843, 0.0004, 0.6435], ["O", 0.7895, 0.3495, 0.8501], ["O", 0.5837, 0.5992, 0.8528], ["Ho", 0.6216, 0.957, 0.6717], ["O", 0.1663, 0.8265, 0.6426], ["Ho", 0.3223, 0.1412, 0.8032], ["Y", 0.5483, 0.1314, 0.7398], ["O", 0.5029, 0.507, 0.6441], ["O", 0.5335, 0.1432, 0.8104], ["O", 0.1715, 0.3555, 0.6424], ["Y", 0.3522, 0.3639, 0.8642], ["O", 0.338, 0.1674, 0.9607], ["Y", 0.8393, 0.3231, 0.6761], ["O", 0.0068, 0.5041, 0.6459], ["O", 0.8429, 0.6716, 0.9655], ["O", 0.4802, 0.1781, 0.6981], ["Y", 0.9123, 0.5327, 0.9406], ["O", 0.6508, 0.8076, 0.7005], ["O", 0.5468, 0.34, 0.8761], ["O", 0.3259, 0.1818, 0.6452], ["O", 0.197, 0.6639, 0.7039], ["O", 0.869, 0.9234, 0.8453], ["O", 0.3286, 0.1426, 0.7534], ["Y", 0.4976, 0.9247, 0.8009], ["O", 0.1378, 0.7879, 0.9639], ["O", 0.2574, 0.7865, 0.8027], ["O", 0.3264, 0.6627, 0.9641], ["Ho", 0.5698, 0.1469, 0.8647], ["O", 0.8302, 0.1664, 0.9623], ["Y", 0.0282, 0.6777, 0.6784], ["Ho", 0.8495, 0.8491, 0.6752], ["O", 0.1062, 0.8996, 0.6965], ["O", 0.6939, 0.8479, 0.6422], ["Ho", 0.6849, 0.6901, 0.9377], ["Ho", 0.1575, 0.4132, 0.8013], ["Y", 0.5813, 0.5833, 0.8047], ["O", 0.5184, 0.5027, 0.9625], ["O", 0.4538, 0.8848, 0.7504], ["Ho", 0.3142, 0.0064, 0.6713], ["O", 0.781, 0.5697, 0.8057], ["O", 0.0233, 0.7397, 0.7531], ["O", 0.8525, 0.6842, 0.6456], ["O", 0.7443, 0.1019, 0.7751], ["Ho", 0.2188, 0.6891, 0.7531], ["Y", 0.7947, 0.3108, 0.8008], ["Y", 0.6682, 0.0206, 0.9311], ["O", 0.5125, 0.1089, 0.9119], ["Ho", 0.0788, 0.9694, 0.7439], ["O", 0.3362, 0.3777, 0.6993], ["Y", 0.2498, 0.5266, 0.9265], ["Y", 0.2427, 0.7123, 0.8574], ["O", 0.9722, 0.0432, 0.7054], ["O", 0.3534, 0.3891, 0.9118], ["O", 0.6953, 0.3544, 0.962], ["O", 0.9986, 0.004, 0.9635], ["O", 0.8035, 0.5108, 0.6991], ["O", 0.0837, 0.9674, 0.7977]]}, "structure_after_r2scan": {"lattice_angstrom": [[9.228, 5.328, 0.0], [-9.228, 5.328, 0.0], [0.0, 0.0, 45.123]], "sites_fractional": [["Si", 0.0011, 0.5008, 0.6087], ["Si", 0.1647, 0.831, 0.6066], ["Si", 0.0003, 0.0023, 0.6068], ["Si", 0.1671, 0.3387, 0.6066], ["Si", 0.3369, 0.6703, 0.6085], ["Si", 0.3316, 0.1715, 0.6078], ["Si", 0.5, 0.5029, 0.6083], ["Si", 0.6709, 0.835, 0.6062], ["Si", 0.4961, 0.0005, 0.6068], ["Si", 0.6662, 0.334, 0.6082], ["Si", 0.8356, 0.6692, 0.6088], ["Si", 0.8284, 0.163, 0.6078], ["C", 0.1674, 0.6657, 0.5938], ["C", 0.3306, 0.0023, 0.5938], ["C", 0.1664, 0.17, 0.5936], ["C", 0.3347, 0.5034, 0.5935], ["C", 0.5022, 0.8362, 0.5938], ["C", 0.5001, 0.3349, 0.5942], ["C", 0.6683, 0.667, 0.5939], ["C", 0.8349, 0.0023, 0.5928], ["C", 0.6645, 0.167, 0.5938], ["C", 0.8343, 0.5015, 0.5948], ["C", 0.9998, 0.8348, 0.5935], ["C", 0.9964, 0.3325, 0.5943], ["Si", 0.1665, 0.6657, 0.5519], ["Si", 0.3328, 0.0007, 0.5517], ["Si", 0.1668, 0.1672, 0.5516], ["Si", 0.3338, 0.5009, 0.5518], ["Si", 0.5003, 0.8335, 0.5517], ["Si", 0.4999, 0.3335, 0.552], ["Si", 0.667, 0.6663, 0.5519], ["Si", 0.8337, 0.0007, 0.5513], ["Si", 0.6663, 0.1667, 0.5518], ["Si", 0.8336, 0.5004, 0.5523], ["Si", 0.9995, 0.8332, 0.5517], ["Si", 0.9989, 0.3331, 0.552], ["C", 0.1667, 0.5, 0.5377], ["C", 0.3333, 0.8333, 0.5377], ["C", 0.1667, 1.0, 0.5377], ["C", 0.3333, 0.3333, 0.5377], ["C", 0.5, 0.6667, 0.5377], ["C", 0.5, 0.1667, 0.5377], ["C", 0.6667, 0.5, 0.5377], ["C", 0.8333, 0.8333, 0.5377], ["C", 0.6667, 1.0, 0.5377], ["C", 0.8333, 0.3333, 0.5377], ["C", 0.0, 0.6667, 0.5377], ["C", 0.0, 0.1667, 0.5377], ["Si", 0.1667, 0.5, 0.4957], ["Si", 0.3333, 0.8333, 0.4957], ["Si", 0.1667, 1.0, 0.4957], ["Si", 0.3333, 0.3333, 0.4957], ["Si", 0.5, 0.6667, 0.4957], ["Si", 0.5, 0.1667, 0.4957], ["Si", 0.6667, 0.5, 0.4957], ["Si", 0.8333, 0.8333, 0.4957], ["Si", 0.6667, 1.0, 0.4957], ["Si", 0.8333, 0.3333, 0.4957], ["Si", 0.0, 0.6667, 0.4957], ["Si", 0.0, 0.1667, 0.4957], ["C", 0.1667, 0.6667, 0.4817], ["C", 0.3333, 0.0, 0.4817], ["C", 0.1667, 0.1667, 0.4817], ["C", 0.3333, 0.5, 0.4817], ["C", 0.5, 0.8333, 0.4817], ["C", 0.5, 0.3333, 0.4817], ["C", 0.6667, 0.6667, 0.4817], ["C", 0.8333, 0.0, 0.4817], ["C", 0.6667, 0.1667, 0.4817], ["C", 0.8333, 0.5, 0.4817], ["C", 0.0, 0.8333, 0.4817], ["C", 0.0, 0.3333, 0.4817], ["Si", 0.1667, 0.6667, 0.4399], ["Si", 0.3333, 0.0, 0.4399], ["Si", 0.1667, 0.1667, 0.4399], ["Si", 0.3333, 0.5, 0.4399], ["Si", 0.5, 0.8333, 0.4399], ["Si", 0.5, 0.3333, 0.4399], ["Si", 0.6667, 0.6667, 0.4399], ["Si", 0.8333, 0.0, 0.4399], ["Si", 0.6667, 0.1667, 0.4399], ["Si", 0.8333, 0.5, 0.4399], ["Si", 0.0, 0.8333, 0.4399], ["Si", 0.0, 0.3333, 0.4399], ["C", 1.0, 0.5, 0.4261], ["C", 0.1667, 0.8333, 0.4261], ["C", 0.0, 0.0, 0.4261], ["C", 0.1667, 0.3333, 0.4261], ["C", 0.3333, 0.6667, 0.4261], ["C", 0.3333, 0.1667, 0.4261], ["C", 0.5, 0.5, 0.4261], ["C", 0.6667, 0.8333, 0.4261], ["C", 0.5, 1.0, 0.4261], ["C", 0.6667, 0.3333, 0.4261], ["C", 0.8333, 0.6667, 0.4261], ["C", 0.8333, 0.1667, 0.4261], ["Si", 1.0, 0.5, 0.3841], ["Si", 0.1667, 0.8333, 0.3841], ["Si", 0.0, 0.0, 0.3841], ["Si", 0.1667, 0.3333, 0.3841], ["Si", 0.3333, 0.6667, 0.3841], ["Si", 0.3333, 0.1667, 0.3841], ["Si", 0.5, 0.5, 0.3841], ["Si", 0.6667, 0.8333, 0.3841], ["Si", 0.5, 1.0, 0.3841], ["Si", 0.6667, 0.3333, 0.3841], ["Si", 0.8333, 0.6667, 0.3841], ["Si", 0.8333, 0.1667, 0.3841], ["C", 0.1667, 0.6667, 0.3701], ["C", 0.3333, 0.0, 0.3701], ["C", 0.1667, 0.1667, 0.3701], ["C", 0.3333, 0.5, 0.3701], ["C", 0.5, 0.8333, 0.3701], ["C", 0.5, 0.3333, 0.3701], ["C", 0.6667, 0.6667, 0.3701], ["C", 0.8333, 0.0, 0.3701], ["C", 0.6667, 0.1667, 0.3701], ["C", 0.8333, 0.5, 0.3701], ["C", 0.0, 0.8333, 0.3701], ["C", 0.0, 0.3333, 0.3701], ["H", 0.1667, 0.6667, 0.3464], ["H", 0.3333, 0.0, 0.3464], ["H", 0.1667, 0.1667, 0.3464], ["H", 0.3333, 0.5, 0.3464], ["H", 0.5, 0.8333, 0.3464], ["H", 0.5, 0.3333, 0.3464], ["H", 0.6667, 0.6667, 0.3464], ["H", 0.8333, 0.0, 0.3464], ["H", 0.6667, 0.1667, 0.3464], ["H", 0.8333, 0.5, 0.3464], ["H", 0.0, 0.8333, 0.3464], ["H", 0.0, 0.3333, 0.3464], ["Si", 0.0026, 0.4984, 0.0094], ["Si", 0.1593, 0.8252, 0.9993], ["Si", 0.997, 0.998, 0.9988], ["Si", 0.1686, 0.3329, 0.9982], ["Si", 0.334, 0.6633, 0.9992], ["Si", 0.3323, 0.1635, 0.9974], ["Si", 0.5016, 0.4978, 0.9982], ["Si", 0.6663, 0.8356, 0.0008], ["Si", 0.4961, 0.9936, 0.9992], ["Si", 0.6663, 0.3292, 0.9982], ["Si", 0.8365, 0.6702, 0.0007], ["Si", 0.8293, 0.1621, 0.9978], ["C", 0.1688, 0.6653, 0.0151], ["C", 0.3293, 0.9958, 0.0123], ["C", 0.1672, 0.1659, 0.0125], ["C", 0.3347, 0.4974, 0.013], ["C", 0.4976, 0.8302, 0.0143], ["C", 0.5005, 0.3305, 0.0122], ["C", 0.6666, 0.6657, 0.0134], ["C", 0.8335, 0.0009, 0.0141], ["C", 0.6644, 0.1639, 0.0128], ["C", 0.8332, 0.4982, 0.0135], ["C", 0.9998, 0.8335, 0.0144], ["C", 0.9991, 0.329, 0.0131], ["Si", 0.1681, 0.6675, 0.0569], ["Si", 0.3322, 0.9997, 0.0548], ["Si", 0.1675, 0.1667, 0.0547], ["Si", 0.3344, 0.4994, 0.055], ["Si", 0.4996, 0.8326, 0.0556], ["Si", 0.4993, 0.3319, 0.0548], ["Si", 0.6664, 0.6669, 0.0554], ["Si", 0.8331, 0.0002, 0.0554], ["Si", 0.6654, 0.1653, 0.0549], ["Si", 0.8325, 0.4995, 0.0566], ["Si", 0.0001, 0.8344, 0.0557], ["Si", 0.9998, 0.3314, 0.0563], ["C", 0.1667, 0.5, 0.0696], ["C", 0.3333, 0.8333, 0.0696], ["C", 0.1667, 1.0, 0.0696], ["C", 0.3333, 0.3333, 0.0696], ["C", 0.5, 0.6667, 0.0696], ["C", 0.5, 0.1667, 0.0696], ["C", 0.6667, 0.5, 0.0696], ["C", 0.8333, 0.8333, 0.0696], ["C", 0.6667, 1.0, 0.0696], ["C", 0.8333, 0.3333, 0.0696], ["C", 0.0, 0.6667, 0.0696], ["C", 0.0, 0.1667, 0.0696], ["Si", 0.1667, 0.5, 0.1116], ["Si", 0.3333, 0.8333, 0.1116], ["Si", 0.1667, 1.0, 0.1116], ["Si", 0.3333, 0.3333, 0.1116], ["Si", 0.5, 0.6667, 0.1116], ["Si", 0.5, 0.1667, 0.1116], ["Si", 0.6667, 0.5, 0.1116], ["Si", 0.8333, 0.8333, 0.1116], ["Si", 0.6667, 1.0, 0.1116], ["Si", 0.8333, 0.3333, 0.1116], ["Si", 0.0, 0.6667, 0.1116], ["Si", 0.0, 0.1667, 0.1116], ["C", 0.1667, 0.6667, 0.1256], ["C", 0.3333, 0.0, 0.1256], ["C", 0.1667, 0.1667, 0.1256], ["C", 0.3333, 0.5, 0.1256], ["C", 0.5, 0.8333, 0.1256], ["C", 0.5, 0.3333, 0.1256], ["C", 0.6667, 0.6667, 0.1256], ["C", 0.8333, 0.0, 0.1256], ["C", 0.6667, 0.1667, 0.1256], ["C", 0.8333, 0.5, 0.1256], ["C", 0.0, 0.8333, 0.1256], ["C", 0.0, 0.3333, 0.1256], ["Si", 0.1667, 0.6667, 0.1674], ["Si", 0.3333, 0.0, 0.1674], ["Si", 0.1667, 0.1667, 0.1674], ["Si", 0.3333, 0.5, 0.1674], ["Si", 0.5, 0.8333, 0.1674], ["Si", 0.5, 0.3333, 0.1674], ["Si", 0.6667, 0.6667, 0.1674], ["Si", 0.8333, 0.0, 0.1674], ["Si", 0.6667, 0.1667, 0.1674], ["Si", 0.8333, 0.5, 0.1674], ["Si", 0.0, 0.8333, 0.1674], ["Si", 0.0, 0.3333, 0.1674], ["C", 1.0, 0.5, 0.1812], ["C", 0.1667, 0.8333, 0.1812], ["C", 0.0, 0.0, 0.1812], ["C", 0.1667, 0.3333, 0.1812], ["C", 0.3333, 0.6667, 0.1812], ["C", 0.3333, 0.1667, 0.1812], ["C", 0.5, 0.5, 0.1812], ["C", 0.6667, 0.8333, 0.1812], ["C", 0.5, 1.0, 0.1812], ["C", 0.6667, 0.3333, 0.1812], ["C", 0.8333, 0.6667, 0.1812], ["C", 0.8333, 0.1667, 0.1812], ["Si", 1.0, 0.5, 0.2232], ["Si", 0.1667, 0.8333, 0.2232], ["Si", 0.0, 0.0, 0.2232], ["Si", 0.1667, 0.3333, 0.2232], ["Si", 0.3333, 0.6667, 0.2232], ["Si", 0.3333, 0.1667, 0.2232], ["Si", 0.5, 0.5, 0.2232], ["Si", 0.6667, 0.8333, 0.2232], ["Si", 0.5, 1.0, 0.2232], ["Si", 0.6667, 0.3333, 0.2232], ["Si", 0.8333, 0.6667, 0.2232], ["Si", 0.8333, 0.1667, 0.2232], ["C", 0.1667, 0.6667, 0.2372], ["C", 0.3333, 0.0, 0.2372], ["C", 0.1667, 0.1667, 0.2372], ["C", 0.3333, 0.5, 0.2372], ["C", 0.5, 0.8333, 0.2372], ["C", 0.5, 0.3333, 0.2372], ["C", 0.6667, 0.6667, 0.2372], ["C", 0.8333, 0.0, 0.2372], ["C", 0.6667, 0.1667, 0.2372], ["C", 0.8333, 0.5, 0.2372], ["C", 0.0, 0.8333, 0.2372], ["C", 0.0, 0.3333, 0.2372], ["H", 0.1667, 0.6667, 0.2609], ["H", 0.3333, 0.0, 0.2609], ["H", 0.1667, 0.1667, 0.2609], ["H", 0.3333, 0.5, 0.2609], ["H", 0.5, 0.8333, 0.2609], ["H", 0.5, 0.3333, 0.2609], ["H", 0.6667, 0.6667, 0.2609], ["H", 0.8333, 0.0, 0.2609], ["H", 0.6667, 0.1667, 0.2609], ["H", 0.8333, 0.5, 0.2609], ["H", 0.0, 0.8333, 0.2609], ["H", 0.0, 0.3333, 0.2609], ["O", 0.9998, 0.0068, 0.6434], ["O", 0.3619, 0.3623, 0.8032], ["O", 0.3459, 0.6777, 0.6445], ["Ho", 0.7405, 0.5157, 0.8617], ["Y", 0.3009, 0.9078, 0.9306], ["O", 0.3004, 0.5414, 0.7633], ["O", 0.667, 0.3316, 0.6447], ["O", 0.2795, 0.7233, 0.9034], ["O", 0.464, 0.8819, 0.8497], ["O", 0.7302, 0.0827, 0.8808], ["O", 0.1665, 0.9811, 0.9089], ["O", 0.0087, 0.4343, 0.911], ["O", 0.0562, 0.1619, 0.8878], ["Ho", 0.6442, 0.8384, 0.862], ["O", 0.6149, 0.8006, 0.8005], ["O", 0.1623, 0.3359, 0.9621], ["O", 0.0265, 0.319, 0.6971], ["O", 0.5857, 0.5631, 0.7526], ["Y", 0.9013, 0.1521, 0.7341], ["Ho", 0.5423, 0.3847, 0.6762], ["O", 0.0933, 0.2208, 0.7646], ["Y", 0.1282, 0.1858, 0.675], ["Y", 0.3331, 0.3607, 0.7481], ["O", 0.8073, 0.1477, 0.6447], ["O", 0.6922, 0.3288, 0.7581], ["Ho", 0.1399, 0.1489, 0.9323], ["O", 0.7443, 0.534, 0.9108], ["O", 0.0093, 0.4904, 0.7858], ["Ho", 0.9448, 0.2718, 0.8711], ["Y", 0.6077, 0.7878, 0.7468], ["Y", 0.0651, 0.9699, 0.8671], ["Ho", 0.0137, 0.722, 0.8046], ["Ho", 0.5116, 0.3107, 0.9264], ["Ho", 0.2462, 0.5168, 0.6778], ["O", 0.8439, 0.91, 0.7553], ["O", 0.7108, 0.1249, 0.7065], ["O", 0.0314, 0.7259, 0.8533], ["O", 0.2621, 0.1353, 0.8483], ["O", 0.9435, 0.2259, 0.821], ["O", 0.6486, 0.8134, 0.9072], ["O", 0.2035, 0.4756, 0.849], ["Y", 0.8791, 0.0065, 0.8006], ["O", 0.6667, 0.8426, 0.9649], ["O", 0.491, 0.9819, 0.9633], ["Ho", 0.783, 0.5457, 0.747], ["O", 0.4819, 0.9959, 0.6435], ["O", 0.7775, 0.3366, 0.8501], ["O", 0.5711, 0.5869, 0.8523], ["Ho", 0.6228, 0.958, 0.671], ["O", 0.1639, 0.8244, 0.6427], ["Ho", 0.3099, 0.131, 0.8027], ["Y", 0.541, 0.1227, 0.7399], ["O", 0.501, 0.5023, 0.6442], ["O", 0.5166, 0.1286, 0.8108], ["O", 0.1669, 0.3479, 0.6427], ["Y", 0.3489, 0.3614, 0.8631], ["O", 0.3351, 0.1652, 0.9605], ["Y", 0.8337, 0.3191, 0.676], ["O", 0.0028, 0.4991, 0.646], ["O", 0.8419, 0.6638, 0.9648], ["O", 0.4775, 0.1738, 0.6981], ["Y", 0.8911, 0.5118, 0.9393], ["O", 0.6503, 0.8101, 0.7006], ["O", 0.5356, 0.3269, 0.8752], ["O", 0.3243, 0.1768, 0.6453], ["O", 0.1837, 0.6477, 0.7045], ["O", 0.8551, 0.9064, 0.8441], ["O", 0.3158, 0.1322, 0.7531], ["Y", 0.482, 0.9109, 0.8009], ["O", 0.1402, 0.7897, 0.9642], ["O", 0.243, 0.7704, 0.803], ["O", 0.3197, 0.6563, 0.9637], ["Ho", 0.5644, 0.136, 0.8645], ["O", 0.8263, 0.1654, 0.962], ["Y", 0.0256, 0.6753, 0.6779], ["Ho", 0.8432, 0.8431, 0.6744], ["O", 0.108, 0.8968, 0.6968], ["O", 0.6908, 0.8449, 0.6423], ["Ho", 0.6825, 0.6842, 0.9382], ["Ho", 0.145, 0.3993, 0.8008], ["Y", 0.5727, 0.5749, 0.804], ["O", 0.5137, 0.4997, 0.9617], ["O", 0.439, 0.8727, 0.7506], ["Ho", 0.314, 0.0032, 0.6709], ["O", 0.7711, 0.5587, 0.8062], ["O", 0.0124, 0.7277, 0.7532], ["O", 0.8497, 0.681, 0.6455], ["O", 0.7328, 0.0922, 0.7742], ["Ho", 0.2061, 0.6754, 0.753], ["Y", 0.7855, 0.3011, 0.8005], ["Y", 0.6659, 0.0127, 0.9313], ["O", 0.509, 0.1037, 0.9115], ["Ho", 0.0706, 0.9579, 0.7437], ["O", 0.3316, 0.3724, 0.6991], ["Y", 0.2406, 0.5145, 0.9268], ["Y", 0.2297, 0.6979, 0.8574], ["O", 0.9677, 0.0334, 0.7054], ["O", 0.3398, 0.3732, 0.9109], ["O", 0.6848, 0.3465, 0.9617], ["O", 0.9929, 0.9961, 0.9632], ["O", 0.7943, 0.507, 0.6991], ["O", 0.075, 0.954, 0.7966]]}, "definitions": "The barrier for holes is the channel's valence edge less the insulator's, and that for electrons is the insulator's conduction edge less the channel's. By our own rule, the glass's valence edge passes over one filled level for every 20 anions, which in oxides usually puts it 0.2 to 0.7 eV under the highest, and with nitrogen can put it further. Its conduction edge passes over up to as many empty levels that are spread over fewer than ten atoms.", "notes_on_the_results": {"caveats": ["Half or more of this design's stacks partly crystallised, so its mean barriers aren't those of a wholly amorphous insulator."]}, "run_times": ["r²SCAN and HSE06 on the channel's crystal in our DFT code (8 atoms): 8 s on 16 vCPUs (Intel Xeon).", "melt, quench and vibrations of the glass with PET-MAD, 6 runs (100 atoms): 1,617 to 1,989 s each on 4 vCPUs (Intel Xeon).", "r²SCAN relaxation of the glass in our DFT code, 6 runs (100 atoms): 175 to 1,210 s each on 16 vCPUs (Intel Xeon).", "levels of the glass in our DFT code, once with HSE06 and twice with dielectric-dependent PBE0, 6 runs (100 atoms): 200 to 549 s each on 16 vCPUs (AMD EPYC, Intel Xeon).", "melt and quench of the insulator on the channel with PET-MAD, 10 runs (270 atoms): 1,146 to 2,612 s each on 16 vCPUs (AMD EPYC).", "r²SCAN relaxation of the stack in our DFT code, 10 runs (366 atoms): 250 to 717 s each on 16 vCPUs (Intel Xeon)."]}